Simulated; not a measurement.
{"formula": "Sr6Sn2O", "space_group": "P2_1/c", "property": "electric field gradients and quadrupole couplings", "method": {"name": "r²SCAN", "program": "dft", "known_error": "In our tests on 74 crystals, 83 quadrupole couplings of various elements lay typically 10% from the measured ones, and within 25% four times in five, though small ones can be far off."}, "notes": ["The gradients are for atoms at rest. Vzz is the tensor's principal value of largest size. A coupling is the size of eQVzz/h, for the isotope's tabulated quadrupole moment Q (Stone, IAEA, INDC(NDS)-0833, 2021). A site's number counts its element's sites in the structure's order.", "Spin–orbit coupling is left out, which can move the gradients at and beside Sn. In our tests it moved some heavy elements' by next to nothing, and Bi's in Bi₂Se₃ by over half."], "caution": "Some of these results are doubtful; see the notes after them.", "values": {"sites": {"Sr1": {"Vzz_1e21_V_per_m2": -4.55, "asymmetry": 0.23, "isotope": "87Sr", "quadrupole_coupling_size_MHz": 33.5, "highest_NQR_line_MHz": 5.57}, "Sr2": {"Vzz_1e21_V_per_m2": -4.48, "asymmetry": 0.22, "isotope": "87Sr", "quadrupole_coupling_size_MHz": 33.0, "highest_NQR_line_MHz": 5.48}, "Sr3": {"Vzz_1e21_V_per_m2": -4.51, "asymmetry": 0.2, "isotope": "87Sr", "quadrupole_coupling_size_MHz": 33.2, "highest_NQR_line_MHz": 5.52}, "Sn": {"Vzz_1e21_V_per_m2": -3.24, "asymmetry": 0.84}, "O": {"Vzz_1e21_V_per_m2": -0.103, "asymmetry": 0.85, "Vzz_axis": "at 49° to its shortest bond (to Sr)", "isotope": "17O", "quadrupole_coupling_size_MHz": 0.064, "highest_NQR_line_MHz": 0.017}}}, "structure": {"cell": {"a": 7.499, "b": 7.459, "c": 12.954, "beta": 125.36}, "sites": [["Sr", "4e", 0.1986, 0.2381, 0.4749], ["Sr", "4e", 0.2357, 0.7244, 0.4743], ["Sr", "4e", 0.2921, 0.0028, 0.2428], ["Sn", "4e", 0.2473, 0.0127, 0.7498], ["O", "2a", 0, 0, 0]], "relaxed_in": "r²SCAN", "starting_structure": "a calculated one from the Alexandria database"}, "ground_state": {"method": "r²SCAN", "program": "dft", "energy_above_hull_meV_per_atom": 69, "magnetic_order": "none"}, "notes_on_the_results": {"notes": ["By Löwdin's projections, O's p orbital along the axis of Vzz holds 1.67 electrons, and the two across it 1.67 each on average. These counts move charge from anions to cations, so they compare only between sites with like neighbours, and to about 0.03 electron. In our tests an imbalance of under 0.2 electron followed the gradient poorly.", "Where the asymmetry is near 1, Vzz's sign and axis say little.", "The remaining notes are on the crystal's structure and ground state.", "In r²SCAN, a gap as narrow as this crystal's is often half the real one, or less."]}, "run_times": {"this_property": ["r²SCAN single point with electric field gradients (18 atoms, 72 k-points): 16 s on 16 vCPUs (AMD EPYC).", "r²SCAN single point (18 atoms, 72 k-points): 17 s on 16 vCPUs (AMD EPYC).", "Together these used 8.8 vCPU-minutes."]}}